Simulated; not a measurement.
{"property": "capture of carriers at a defect's level", "host": "zinc-blende GaAs", "formula": "GaAs", "space_group": "F-43m", "defect": "Si on a site of Ga next to a vacancy of As", "symbol": "Si_Ga–v_As", "level": "(0/-1)", "series": ["Capture at the levels of Si_Ga–v_As in zinc-blende GaAs", "Capture at the (0/-1) level of Si_Ga in zinc-blende GaAs, alone and with a neighbouring defect", "Capture at the (0/-1) level of v_As in zinc-blende GaAs, alone and with a neighbouring defect"], "method": "Every value is calculated by DFT, and not measured, in our plane-wave PAW DFT code. Each is under its method's name: the screened hybrid HSE06; DD-r²SCAN, which is r²SCAN with a share of 1/ε∞ = 0.086 of unscreened exact exchange; the middle-range hybrid HISS; or plain r²SCAN, whose gap is too narrow. The cell has 216 sites, on r²SCAN's lattice, with one mean-value k-point and smooth cutoffs centred on 300 eV (HSE06 and HISS) and 360 eV (DD-r²SCAN and r²SCAN). The defect's runs and the band edges take large frozen cores for As. Each charge's start came from a search of many sites, shapes and spins in r²SCAN and HSE06, on an earlier build. HSE06 relaxed those starts. To find two states that a downhill path joins, one charge's structure is then given the other charge and relaxed. Each method relaxed both states at those spins, and followed each along the line through the minima, with closed shells kept unpolarised. Lower electronic states were searched for at both minima's structures, and not at the other points. The points take a looser SCF tolerance than the default, which moved a test's energy by under 0.2 meV. Where the carrier leaves its orbital on the defect, the difference of the two curves is extended as a straight line. Levels have Kumagai and Oba's correction (Phys. Rev. B 89, 195205), and count from that method's own band edges. The ions beyond the cell are added, as a second vibration that a point charge displaces, to the relaxation energies, Huang–Rhys factors, light, barriers and cross-sections. Cross-sections follow Alkauskas, Yan and Van de Walle (Phys. Rev. B 90, 075202), on each method's anharmonic curves. All take HSE06's electron–phonon coupling with the bands within 26 meV of the edge, uncorrected for the cell's charge, and a point charge's Sommerfeld factor at HSE06's harmonic mean mass. That analysis is by our own code. There is no spin–orbit coupling, dispersion term, vibrational entropy or narrowing of the gap by vibrations.", "lab_check": {"result": "This kind missed most of the marks that were set before it was compared with measurements. Only its levels passed. The figures are HSE06's, mostly for Si, Ge and GaN, and no gate oxide or silicon nitride was checked.", "levels": "Passed in HSE06 and DD-r²SCAN, and missed in the other two. 55 of 57 were found, and missed by 0.13 eV on average (10% of the gap), and by up to 0.67. DD-r²SCAN's missed by 0.13, HISS's by 0.18 and r²SCAN's by 0.28. Differences within a host missed by 0.14 eV, which is 90% of their mean size, though those over 0.2 eV had the right sign in 93% of pairs. The only three in oxides (Ga₂O₃ and ZnO) were all about 0.4 eV too shallow (34 to 71% of their depth). HSE06's gaps of GaN and AlN are 8% too narrow, and the other hybrids' 5 to 16% too wide. Oxides' gaps may be further off.", "relaxation_energies": "Missed. 20 were too large by 0.17 eV on average (53% of the measured mean), as an offset and not a factor, and the other hybrids' were larger still. In GaN about 0.07 eV of that comes from how the measured ones are defined. Changes within a host were good to 28%, and those over 0.1 eV had the right sign in 96% of pairs. Ten phonon energies were 37% too low, largely as they leave out the ions beyond the cell.", "light": "Missed. All 16 energies were too low, by 0.45 eV on average (17%; DD-r²SCAN's missed by 12% and HISS's by 11%) and by up to 1.3 in ZnO, though changes over 0.2 eV within a host all had the right sign. Ten widths in GaN were within 11% on average, but their order was unreliable.", "cross_sections": "Missed badly. 30 of 44 got a value. The 16 that release under three times their relaxation energy were off by a median factor of 10, and by up to 10⁵. The other 14 were off by a median factor of about 6,000, and by up to 10¹⁰ or more, nearly all too low, as were all 7 at attractive centres.", "barriers": "Missed. The cross-sections' own had a value for only 11, which missed by 0.02 eV on average, or as much as their size. Of the 16 classical barriers on the curves, 8 were under 0.1 eV, and the rest were 0.12 to 2.3 eV. So a high barrier or a small cross-section here doesn't show that the real capture is slow."}, "known_error": "A random sample, of 69 levels of 25 defects, was repeated in HSE06 in a cell about twice as large, at one k-point. In gaps over 2 eV the levels moved by 0.3% of the gap on average, the relaxation energies by 1.5% of their mean and the barriers by 5% of theirs. In narrower gaps those were 1.3%, 7% and 27%, the last mostly in a few cases. Cross-sections typically moved under twofold, but at worst by over 10⁵ (in Ge). By the later, fuller set of those repeats, about one in nine distances between the minima, and one in seven Huang–Rhys factors, moved by 10% or more. Searching 26 crossings in all coordinates changed their barriers by about 20% of their mean, and lowered 5 by over 0.1 eV. In a small cell, VASP's HSE06 repeated 172 sums of the two relaxation energies to 0.3% of their mean in the wider gaps, and to 0.5% in the narrower. In one more it ended in another electronic state, and was 55% higher. A barrier that rests on an extended curve is rough. Searching 61 defects again, with three times the random moves, found a lower state at 7 of their 183 stable charges (4%).", "definitions": "Q is the mass-weighted distance along the straight line from the higher charge's minimum (x = 0) to the lower's (x = 1). A charge's relaxation energy is its energy at the other's structure above its own minimum. Its phonon energy is from the cell's curvature along Q about that minimum, and its Huang–Rhys factor counts the phonons in its relaxation. A barrier on the curves is the least classical energy at which the two states meet, with the carrier at its band's edge. Tunnelling or a crossing off the line can make a real activation energy far lower, and a repulsive centre's field adds to it. Marcus's is (released − λ)²/4λ, for the mean relaxation energy λ, where the two are within twofold. A capture is inverted if it releases more than the final charge's relaxation energy. Light's energies are vertical ones, between the level and that band's edge. They're given where they lie in the gap and both charges keep the carrier on the defect, and don't show that it glows. A width is at half height, for a Gaussian. It takes one vibration along the line for all those in the cell, and so is narrower than they would give wherever soft and stiff ones both take part. A cross-section is for direct capture by many phonons alone, into one final structure, and is the coefficient over √(3kT/m), with the density-of-states mass. It leaves out capture through excited or hydrogen-like states, other vibrations, Auger capture and light, so a real one can be far larger. The carrier is taken to be in its band, though many oxides trap holes by themselves. A host's atom between the sites, with an empty site beside it, has sometimes just swung aside by about 1 Å, with its bonds whole. A small v is a vacancy.", "notes_with_values_in_HSE06_unless_they_name_another_method": ["Some of these results are doubtful; see the notes after them."], "band_gap_eV": {"HSE06": 1.35, "DD-r²SCAN": 1.35, "HISS": 1.72, "r²SCAN": 0.96}, "level_above_valence_band_eV": {"HSE06": 1.13, "DD-r²SCAN": 1.09, "HISS": 1.38, "r²SCAN": 0.87}, "distance_between_the_minima_u½Å": {"HSE06": 5.65, "DD-r²SCAN": 5.41, "HISS": 5.07, "r²SCAN": 5.5}, "longest_move_of_an_atom_Å": {"HSE06": 0.62, "DD-r²SCAN": 0.6, "HISS": 0.56, "r²SCAN": 0.61}, "part_of_each_relaxation_energy_from_ions_beyond_the_cell_eV": 0.01, "states": [{"charge": 0, "net_spin_μB": 0, "structure_in_HSE06": "One Si lies on a 4-fold site of Ga, with 3 As at 2.44 to 2.46 Å. A 4-fold site of As is empty, 2.20 Å from the Si. Of the host's other atoms, these have drawn together: Ga–Ga from 4.01 to 2.77 Å.", "relaxation_energy_eV": {"HSE06": 0.34, "DD-r²SCAN": 0.34, "HISS": 0.41, "r²SCAN": 0.3}, "phonon_energy_meV": {"HSE06": 11, "DD-r²SCAN": 11, "HISS": 12, "r²SCAN": 11}, "Huang_Rhys_factor": {"HSE06": 31.0, "DD-r²SCAN": 29.0, "HISS": 32.0, "r²SCAN": 27.0}}, {"charge": -1, "net_spin_μB": 1, "structure_in_HSE06": "One Si lies on a 4-fold site of Ga, with 3 As at 2.45 to 2.47 Å. A 4-fold site of As is empty, 2.17 Å from the Si. Of the host's other atoms, these have drawn together: Ga–Ga from 4.01 to 2.73 Å.", "relaxation_energy_eV": {"HSE06": 0.5, "DD-r²SCAN": 0.51, "HISS": 0.51, "r²SCAN": 0.47}, "phonon_energy_meV": {"HSE06": 12, "DD-r²SCAN": 12, "HISS": 13, "r²SCAN": 11}, "Huang_Rhys_factor": {"HSE06": 43.0, "DD-r²SCAN": 41.0, "HISS": 38.0, "r²SCAN": 41.0}}], "electron_capture": {"reaction": "Si_Ga–v_As(0) + e⁻ → Si_Ga–v_As(-1)", "centre": "neutral", "energy_released_eV": {"HSE06": 0.22, "DD-r²SCAN": 0.25, "HISS": 0.34, "r²SCAN": 0.09}, "barrier_on_the_curves_eV": {"HSE06": 0.04, "DD-r²SCAN": 0.03, "HISS": 0.02, "r²SCAN": 0.07}, "Marcus's_barrier_eV": {"HSE06": 0.02, "DD-r²SCAN": 0.02, "HISS": 0.01, "r²SCAN": 0.06}, "absorbed_light_that_frees_the_carrier_eV": {"HSE06": 0.56, "DD-r²SCAN": 0.6, "HISS": 0.75, "r²SCAN": 0.39}, "direct_multiphonon_cross_section_at_300_K_cm²": {"HSE06": 5.2e-16, "DD-r²SCAN": 7e-16, "HISS": 1.3e-15, "r²SCAN": 1.1e-16}, "its_range_among_the_hybrids_in_decades": 0.4, "in_HSE06": {"coupling_eV_per_u½Å": 0.0077, "coupling_taken_at": "Si_Ga–v_As(-1)", "Sommerfeld_factor_at_300_K": 1.0, "coefficient_at_300_K_cm³_per_s": 2.5e-08, "cross_section_cm²": {"150 K": 2.6e-16, "450 K": 5.6e-16}, "its_activation_energy_near_300_K_eV": 0.01}}, "hole_capture": {"reaction": "Si_Ga–v_As(-1) + h⁺ → Si_Ga–v_As(0)", "centre": "attractive", "energy_released_eV": {"HSE06": 1.13, "DD-r²SCAN": 1.09, "HISS": 1.38, "r²SCAN": 0.87}, "barrier_on_the_curves_eV": {"HSE06": "not found, as the level stops moving", "DD-r²SCAN": "not found, as the level stops moving", "HISS": "not found, as the level stops moving", "r²SCAN": "not found, as the level stops moving"}, "Marcus's_barrier_eV": {"HSE06": 0.29, "DD-r²SCAN": 0.26, "HISS": 0.46, "r²SCAN": 0.15}, "emitted_light_eV": {"HSE06": 0.78, "DD-r²SCAN": 0.75, "HISS": 0.97, "r²SCAN": 0.57}, "its_width_at_0_K_eV": {"HSE06": 0.11, "DD-r²SCAN": 0.11, "HISS": 0.14, "r²SCAN": 0.1}, "no_cross_section": "The curves give none."}, "agreement_between_methods": {"the_level_lies": {"in the gap's upper half": "HSE06, DD-r²SCAN, HISS and r²SCAN"}, "the_electron's_capture_is": {"not inverted": "HSE06, DD-r²SCAN, HISS and r²SCAN"}, "the_hole's_capture_is": {"inverted": "HSE06, DD-r²SCAN, HISS and r²SCAN"}, "range_of_λ_among_the_hybrids_as_percent_of_its_mean": 8}, "atoms_in_HSE06": {"orbital_that_takes_the_carrier": "By Löwdin's projections at x = 0.5 and one k-point, which can make like atoms differ, it has 42% on Ga3 (mostly p), and 15% on the half of the atoms that is furthest from the defect.", "bonds_and_near_distances_that_change_most_Å_from_0_to_-1": ["Ga2–Ga3 4.037 → 3.468", "Ga3–Ga1 4.036 → 3.469", "Ga3–Si1 4.102 → 3.538", "Ga3–As6 2.408 → 2.516", "Ga3–As4 2.401 → 2.497", "Ga3–As5 2.401 → 2.497", "Ga2–Ga1 2.769 → 2.725", "As6–Ga5 2.485 → 2.453", "As5–Ga4 2.488 → 2.457"], "shortest_distances_between_a_vacancy's_neighbours_Å": ["Ga–Ga 2.77 → 2.73 (4.01 in the perfect crystal)", "Ga–Si 3.54 → 3.49 (4.01 in the perfect crystal)", "Si–Ga 3.54 → 3.49 (4.01 in the perfect crystal)", "Ga–Ga 4.04 → 3.47 (4.01 in the perfect crystal)", "Ga–Ga 4.04 → 3.47 (4.01 in the perfect crystal)", "Ga–Si 4.10 → 3.54 (4.01 in the perfect crystal)"], "columns": "atom | place at x = 0, in Å from the defect's middle | move to x = 1, in Å | moments at x = 0 and 1, in μB | Bader charges likewise", "nearest_atoms": ["Si1 | 0.63 -0.65 0.63 | -0.03 0.01 -0.02 | 0.00 0.04 | 0.67 0.65", "Ga1 | 0.32 2.06 -1.63 | -0.02 -0.02 0.01 | 0.00 0.04 | 0.58 0.59", "Ga2 | -1.63 2.06 0.32 | 0.01 -0.02 -0.02 | 0.00 0.04 | 0.58 0.59", "As1 | 2.17 -2.16 -0.51 | -0.02 0.00 -0.02 | 0.00 0.00 | -0.86 -0.86", "As2 | -0.51 -2.16 2.17 | -0.02 0.00 -0.02 | 0.00 0.00 | -0.86 -0.86", "As3 | 2.15 0.54 2.15 | -0.01 0.00 -0.01 | 0.00 0.02 | -0.85 -0.84", "Ga3 | -2.26 -0.98 -2.26 | 0.36 0.35 0.36 | 0.00 0.34 | 0.75 0.55", "As4 | -0.59 -2.21 -3.46 | -0.06 0.04 0.04 | 0.00 0.06 | -0.80 -0.81", "As5 | -3.46 -2.21 -0.59 | 0.04 0.04 -0.06 | 0.00 0.06 | -0.80 -0.81", "As6 | -3.48 0.70 -3.48 | 0.05 -0.07 0.05 | 0.00 0.06 | -0.81 -0.81", "Ga4 | -4.89 -3.62 -2.06 | 0.03 0.03 0.01 | 0.00 0.02 | 0.80 0.81", "Ga5 | -4.90 -0.77 -4.90 | 0.03 0.01 0.03 | 0.00 0.03 | 0.80 0.80"]}, "curves_in_HSE06": {"columns": "x | Q in u½Å | the cell's energy in eV above its own minimum, of Si_Ga–v_As(0) | of Si_Ga–v_As(-1). Brackets mark a point that the curve leaves out, as one charge's electrons are changing their state there or before it, and a dash one that wasn't obtained.", "points": ["-1.93 | -10.90 | 2.303 | –", "-1.45 | -8.17 | 1.260 | –", "-0.96 | -5.45 | 0.525 | –", "-0.48 | -2.72 | 0.119 | (0.700)", "0.00 | 0.00 | 0.000 | 0.490", "0.17 | 0.94 | 0.012 | 0.353", "0.33 | 1.88 | 0.045 | 0.230", "0.50 | 2.82 | 0.096 | 0.131", "0.67 | 3.77 | 0.162 | 0.058", "0.83 | 4.71 | 0.240 | 0.015", "1.00 | 5.65 | 0.329 | 0.000", "1.48 | 8.37 | 0.641 | 0.111", "1.96 | 11.10 | 1.046 | 0.421", "2.45 | 13.82 | 1.570 | 0.911", "2.93 | 16.54 | (2.295) | 1.627"]}, "repeats": {"HSE06_in_64_sites_at_one_k_point": {"level_above_valence_band_eV": 1.24, "distance_u½Å": 5.37, "relaxation_energies_eV": [0.34, 0.47], "barriers_eV": {"electron": 0.06, "hole": "not found, as the level stops moving"}, "sum_of_that_cell's_own_two_relaxation_energies_at_those_structures_eV": {"HSE06 in our DFT code": 0.765, "HSE06 in VASP 6.6.1, at 600 eV": 0.753}}}, "host_crystal": {"primitive_cell_Å": ["2.8340 -2.8341 0.0000", "-2.8340 0.0000 -2.8340", "2.8340 2.8341 0.0000"], "supercell_matrix": [[3, 6, 3], [3, 0, 3], [3, 0, -3]], "nearest_image_Å": 17, "means_over_directions_in_r²SCAN": {"optical_permittivity": 11.67, "static_permittivity": 13.6, "mean_longitudinal_optical_phonon_meV": 36}, "masses_of_one_band_and_valley_in_HSE06": {"electron": {"density_of_states": 0.061, "harmonic_mean": 0.061}, "hole": {"density_of_states": 0.58, "harmonic_mean": 0.13}}}, "notes_on_the_results": {"notes_with_values_in_HSE06_unless_they_name_another_method": ["The search for starts, in HSE06 or r²SCAN, met a state well under its own lowest Si_Ga–v_As(-1), at this charge or another, in which the host had rearranged further or another defect had formed. That state wasn't taken as a start.", "In HSE06, DD-r²SCAN, HISS and r²SCAN the level stops moving along the line before it reaches the valence band. An excited state, which an extended curve may follow, or other motions could still take it there, so this doesn't show that holes are captured slowly.", "In HSE06 and r²SCAN an atom moves by over 0.6 Å, so one straight vibration describes the change only roughly.", "In this host bonds that should be equal can come out slightly unequal. "]}, "run_times": ["HSE06 relaxation and search for lower electronic states in our DFT code, 3 runs (215 atoms): 23 to 36 s each on one H100.", "HSE06 in our DFT code: both charges' relaxations, the points of both curves, and the searches for lower electronic states, 2 runs (63 to 215 atoms): 73 to 307 s each on one H100.", "HSE06 relaxation of the perfect supercell, and band edges in the primitive cell, in our DFT code (216 atoms): 13 s on one H200.", "HSE06 electron–phonon couplings with the band edges in our DFT code (215 atoms): 175 s on one H100.", "DD-r²SCAN in our DFT code: both charges' relaxations, the points of both curves, and the searches for lower electronic states (215 atoms): 318 s on one H100.", "DD-r²SCAN relaxation of the perfect supercell, and band edges in the primitive cell, in our DFT code (216 atoms): 17 s on one H100.", "HISS in our DFT code: both charges' relaxations, the points of both curves, and the searches for lower electronic states (215 atoms): 272 s on one H100.", "HISS relaxation of the perfect supercell, and band edges in the primitive cell, in our DFT code (216 atoms): 24 s on one H100.", "r²SCAN in our DFT code: both charges' relaxations, the points of both curves, and the searches for lower electronic states (215 atoms): 1,676 s on 32 vCPUs (AMD EPYC).", "r²SCAN relaxation of the perfect supercell, and band edges in the primitive cell, in our DFT code (216 atoms): 34 s on 32 vCPUs (AMD EPYC).", "HSE06 relaxation of the perfect supercell, and band edges in the primitive cell, in our DFT code (64 atoms): 10 s on one H100."]}